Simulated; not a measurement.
{"formula": "NiCo3Se4", "space_group": "P-43m", "property": "band gap", "method": {"name": "HSE06, without phonons or spin–orbit coupling", "program": "dft", "known_error": "In our tests on 44 magnetic insulators of 3d metals, HSE06 missed the measured gap, mostly an edge of absorption, by 0.7 eV on average, and was usually too wide."}, "notes": ["Whether the gap is direct is judged in the zone of the magnetic cell, which is twice as large as the crystal's primitive cell and folds its bands.", "HSE06 can open a false gap in a magnetic chalcogenide, pnictide or intermetallic compound of V, Cr, Fe, Co or Ni that is really a metal, or make a real gap far too wide: in one of our tests three times the measured one.", "The remaining notes are on the crystal's structure and ground state.", "Without a U, r²SCAN can turn an insulating sulfide or selenide with moments into a metal, as r²SCAN did GaV₄S₈ in our tests, though most such metals had no gap in HSE06 either.", "r²SCAN can give a metal moments that are too large, or that the real one lacks, and can choose the wrong order.", "r²SCAN puts the magnetic metals Cr, Fe and Co too low in energy beside many of their compounds, so this crystal's energy above the hull may be too high."], "caution": "The crystal's structure or ground state is in some doubt; see the notes after the results.", "values": {"band_gap_eV": 0.6, "gap_type": "indirect", "least_direct_gap_eV": 0.8}, "structure": {"cell": {"a": 5.415}, "sites": [["Ni", "1a", 0, 0, 0], ["Co", "3d", 0.5, 0, 0], ["Se", "4e", 0.2546, 0.2546, 0.2546]], "relaxed_in": "r²SCAN", "starting_structure": "a calculated one from the Alexandria database"}, "ground_state": {"method": "r²SCAN", "program": "dft", "energy_above_hull_meV_per_atom": 73, "band_gap_eV": 0.0, "magnetic_order": "antiferromagnetic"}, "notes_on_the_results": {"notes": ["The structure was relaxed as a metal's, since r²SCAN leaves it no gap.", "The remaining notes are on the crystal's structure and ground state.", "In its magnetic order, a distortion strains the crystal by up to 2.1% and shifts atoms by up to 0.02 Å, which is averaged out in the structure that is given."]}, "run_times": {"this_property": ["HSE06 single point with band energies, 3 runs (16 atoms, 75 k-points, spin-polarised): from 2.0 min (bands at 9 k-points) to 3.6 min (bands at 5 k-points) on 32 vCPUs, summing to 9.1 min.", "PBEsol+U single point, 2 runs (16 atoms, 8 k-points, spin-polarised): 16 to 28 s each on 4 vCPUs (Intel Xeon).", "PBEsol+U search for the lowest filling of the orbitals (16 atoms, 8 k-points, spin-polarised, light settings): 3.5 min on 4 vCPUs (Intel Xeon).", "Together these used 5.2 vCPU-hours."]}}